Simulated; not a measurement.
{"formula": "CrGeON", "space_group": "Pmc2_1", "property": "infrared spectrum", "method": {"name": "r²SCAN, from the harmonic vibrations at Γ and the Born charges, with those charges from Berry phases, and with the electronic permittivity in HSE06", "program": "dft", "known_error": "In our tests of r²SCAN on 200 measured infrared and Raman lines of 41 crystals, half of the frequencies were within 1.6% and nine in ten within 7%, soft ones worst, but no intensity was compared with a measurement; none of those tests was on a magnet."}, "notes": ["By symmetry, the optical modes are 4A2, seen in Raman spectra alone; and 7A1 + 3B1 + 7B2, seen in both Raman and infrared spectra.", "Only a few kinds of bond are examined in naming a mode's motion, so it may also stretch others.", "The lines are at their harmonic, transverse frequencies. Stability away from Γ wasn't calculated. Intensities are areas, averaged over directions and for a mole of the formula as it's written. A relative one has the largest as 100, and is null where symmetry forbids the line. Brackets give the direction of the field that is absorbed. Only the main shares of the kinetic energy are given.", "The remaining notes are on the crystal's structure and ground state.", "r²SCAN can choose the wrong magnetic order, or give one to a crystal that really has none."], "caution": "Some of these results are doubtful; see the notes after them.", "structure": {"cell": {"a": 3.028, "b": 7.076, "c": 5.067}, "sites": [["Cr", "2a", 0, 0.0302, 0], ["Ge", "2b", 0.5, 0.3608, 0.3675], ["O", "2b", 0.5, 0.416, 0.7098], ["N", "2a", 0, 0.2245, 0.2941]], "relaxed_in": "r²SCAN", "starting_structure": "a calculated one from the Open Quantum Materials Database"}, "values": {"infrared_active_lines": 17, "strongest_line_cm-1": 682, "its_intensity_km_per_mol": 718, "total_intensity_km_per_mol": 2824, "highest_polar_longitudinal_frequency_cm-1": 918, "lines": [{"frequency_cm-1": 78, "symmetry": "A2", "relative_intensity": null, "raman_active": true, "kinetic_energy": "Cr 98%"}, {"frequency_cm-1": 79, "symmetry": "A1 (∥ c)", "relative_intensity": 0, "raman_active": true, "kinetic_energy": "Cr 76%, Ge 19%"}, {"frequency_cm-1": 118, "symmetry": "A2", "relative_intensity": null, "raman_active": true, "kinetic_energy": "Ge 80%"}, {"frequency_cm-1": 148, "symmetry": "B1 (∥ a)", "relative_intensity": 0, "raman_active": true, "kinetic_energy": "Cr 66%, Ge 22%"}, {"frequency_cm-1": 161, "symmetry": "A2", "relative_intensity": null, "raman_active": true, "kinetic_energy": "O 94%"}, {"frequency_cm-1": 170, "symmetry": "B2 (∥ b)", "relative_intensity": 0, "raman_active": true, "kinetic_energy": "Cr 84%"}, {"frequency_cm-1": 204, "symmetry": "B1 (∥ a)", "relative_intensity": 27, "raman_active": true, "kinetic_energy": "O 80%, Ge 18%"}, {"frequency_cm-1": 207, "symmetry": "A1 (∥ c)", "relative_intensity": 0, "raman_active": true, "kinetic_energy": "Cr 50%, Ge 22%, O 17%"}, {"frequency_cm-1": 243, "symmetry": "A1 (∥ c)", "relative_intensity": 1, "raman_active": true, "kinetic_energy": "Ge 55%, Cr 24%, O 16%"}, {"frequency_cm-1": 260, "symmetry": "B2 (∥ b)", "relative_intensity": 3, "raman_active": true, "kinetic_energy": "Ge 52%, Cr 21%, O 20%"}, {"frequency_cm-1": 320, "symmetry": "B2 (∥ b)", "relative_intensity": 0, "raman_active": true, "kinetic_energy": "Cr 53%, Ge 39%"}, {"frequency_cm-1": 443, "symmetry": "A1 (∥ c)", "relative_intensity": 4, "raman_active": true, "kinetic_energy": "N 38%, O 29%, Ge 24%"}, {"frequency_cm-1": 468, "symmetry": "A1 (∥ c)", "relative_intensity": 53, "raman_active": true, "kinetic_energy": "N 44%, O 34%, Ge 16%"}, {"frequency_cm-1": 476, "symmetry": "B2 (∥ b)", "relative_intensity": 2, "raman_active": true, "kinetic_energy": "N 89%"}, {"frequency_cm-1": 531, "symmetry": "B2 (∥ b)", "relative_intensity": 29, "raman_active": true, "kinetic_energy": "O 69%, Ge 30%"}, {"frequency_cm-1": 682, "symmetry": "B2 (∥ b)", "relative_intensity": 100, "raman_active": true, "kinetic_energy": "N 81%", "motion": "stretches Ge–N"}, {"frequency_cm-1": 721, "symmetry": "A2", "relative_intensity": null, "raman_active": true, "kinetic_energy": "N 86%", "motion": "stretches Ge–N"}, {"frequency_cm-1": 739, "symmetry": "B1 (∥ a)", "relative_intensity": 71, "raman_active": true, "kinetic_energy": "N 87%", "motion": "stretches Ge–N"}, {"frequency_cm-1": 748, "symmetry": "A1 (∥ c)", "relative_intensity": 20, "raman_active": true, "kinetic_energy": "N 90%", "motion": "stretches Ge–N"}, {"frequency_cm-1": 789, "symmetry": "A1 (∥ c)", "relative_intensity": 42, "raman_active": true, "kinetic_energy": "O 88%", "motion": "stretches Ge–O"}, {"frequency_cm-1": 863, "symmetry": "B2 (∥ b)", "relative_intensity": 38, "raman_active": true, "kinetic_energy": "O 87%", "motion": "stretches Ge–O"}]}, "ground_state": {"method": "r²SCAN", "program": "dft", "energy_above_hull_meV_per_atom": 569, "magnetic_order": "antiferromagnetic"}, "notes_on_the_results": {"notes": ["Those differ slightly, which adds to the error of any difference between the runs, and can by itself fail a check.", "The field's k-mesh was a little too coarse. So HSE06's response is corrected by half of the change that PBEsol+U shows from that mesh to a converged one, since HSE06's electronic permittivity changed by about that share in our tests. Uncorrected, the mean electronic permittivity is 9.29. In our tests HSE06's electronic permittivity was 5% below the measured one in MnO, and 7 to 25% below PBEsol+U's in four oxides.", "The Born charges, as means over directions and each element's atoms, are 0.78 for Cr, 3.71 for Ge, −2.33 for O and −2.16 for N. A line's dipole needn't follow from the mean Born charges, since their principal values run from −0.03 to 1.94 for Cr, from −3.67 to −1.50 for O and from −2.63 to −1.56 for N.", "The remaining notes are on the crystal's structure and ground state.", "The crystal's relaxation moved far from the starting structure.", "Without a U, the gap in r²SCAN of a compound with moments on an open d shell can be several times too narrow."]}, "run_times": {"this_property": ["r²SCAN finite-difference Γ-point phonons with their ground state (16 atoms, 120 k-points, spin-polarised): 6.7 min on 16 vCPUs (Intel Xeon).", "r²SCAN single point with Berry-phase polarisation, 17 runs (16 atoms, 288 k-points, spin-polarised): 27 s to 2.8 min each on 16 vCPUs, summing to 22 min.", "HSE06 single point (16 atoms, 54 k-points, spin-polarised): 27 s on 16 vCPUs (AMD EPYC).", "HSE06 DFPT permittivity and Born charges with their ground state (16 atoms, 54 k-points, spin-polarised): 46 min on 32 vCPUs (Intel Xeon).", "PBEsol+U single point, 5 runs (16 atoms, spin-polarised): from 12 s (24 k-points, light settings) to 47 s (180 k-points) on 4 vCPUs (Intel Xeon), summing to 1.8 min.", "PBEsol+U search for the lowest filling of the orbitals (16 atoms, 12 k-points, spin-polarised, light settings): 18 s on 4 vCPUs (Intel Xeon).", "PBEsol+U single point with band energies, 4 runs (16 atoms, 180 k-points, spin-polarised): from 18 s (bands at 23 k-points) to 29 s (bands at 74 k-points) on 16 vCPUs (Intel Xeon), summing to 92 s.", "PBEsol+U single point with band energies (16 atoms, 180 k-points, bands at 15 k-points, spin-polarised): 68 s on 4 vCPUs (Intel Xeon).", "PBEsol+U DFPT permittivity and Born charges with their ground state (16 atoms, 54 k-points, spin-polarised): 3.0 min on 16 vCPUs (Intel Xeon).", "PBEsol+U DFPT permittivity and Born charges with their ground state (16 atoms, 72 k-points, further k-points of its own for the field's response, spin-polarised): 48 s on 16 vCPUs (Intel Xeon).", "Together these used 34 vCPU-hours."]}}